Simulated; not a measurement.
{"formula": "La2Fe2O3S2", "space_group": "I4/mmm", "property": "a calculation that gave no result", "of": {"calculation": "magnetocrystalline anisotropy", "settings": {"functional": "r2SCAN", "self-consistent": false}}, "method": {"name": "magnetocrystalline anisotropy, for the crystal as relaxed in r²SCAN", "program": "dft"}, "notes": ["The remaining notes are on the crystal's structure and ground state.", "r²SCAN can choose the wrong magnetic order, or give one to a crystal that really has none.", "r²SCAN puts the magnetic metals Cr, Fe and Co too low in energy beside many of their compounds, so this crystal's energy above the hull may be too high."], "caution": "The crystal's structure or ground state is in some doubt; see the notes after the results.", "structure": {"cell": {"a": 4.027, "c": 18.016}, "sites": [["La", "4e", 0, 0, 0.1809], ["Fe", "4c", 0, 0.5, 0], ["O", "2a", 0, 0, 0], ["O", "4d", 0, 0.5, 0.25], ["S", "4e", 0, 0, 0.408]], "relaxed_in": "r²SCAN", "starting_structure": "a calculated one from the Open Quantum Materials Database"}, "ground_state": {"method": "r²SCAN", "program": "dft", "energy_above_hull_meV_per_atom": 30, "magnetic_order": "antiferromagnetic"}, "notes_on_the_results": {"notes": ["The anisotropy is not settled, since the spins' response to spin–orbit coupling comes out unstable. An unstable response may be the method's fault, or the calculated collinear order may be no minimum.", "The remaining notes are on the crystal's structure and ground state.", "Without a U, the gap in r²SCAN of a compound with moments on an open d shell can be several times too narrow."]}, "run_times": {"this_calculation": ["r²SCAN single point with force-theorem magnetic anisotropy, stopped by an error, 3 runs (36 atoms, 45 k-points, spin-polarised): 1.7 to 3.1 min each on 16 vCPUs (AMD EPYC), summing to 6.5 min."]}}